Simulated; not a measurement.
{"formula": "YAgGa3", "space_group": "I4mm", "property": "relaxed structure and formation energy", "method": {"name": "r²SCAN", "program": "dft", "known_error": "On alloys and other crystals with few anions or none in our tests, it missed measured formation enthalpies by 0.05 eV per atom and volumes by 1.5% on average. Its competing phases and elements may have used any of our builds. Put on one zero, their energies agreed within 0.13 meV per atom in nine of ten, but about one magnetic run in fifty ended in another state."}, "notes": ["A learned potential took the relaxation's first steps, and DFT finished it. No distortion of lower symmetry was looked for, except any that an order of spins or orbitals brings, so the crystal may be unstable against one.", "The hull is built from a list of measured and predicted phases of these elements, in the same method. Most of those were relaxed by a learned potential and then loosely by DFT, which in a few left the potential's cell as it was.", "In our tests the cohesive energies of 22 transition metals missed by 0.4 eV per atom on average, and a compound carries its elements' errors in proportion.", "The states at the Fermi level are averaged over about 0.1 eV.", "A label such as Ga1 counts that element's sites, in the structure's order.", "The formation energy is relative to hcp Y (ferromagnetic in r²SCAN, unlike the real metal; the moments lower that metal by about 40 meV per Y atom), fcc Ag and α-Ga."], "values": {"formation_energy_eV_per_atom": -0.437, "energy_above_hull_meV_per_atom": 42, "cohesive_energy_eV_per_atom": 3.54, "band_gap_eV": 0.0, "states_at_fermi_level_per_eV_per_atom": 0.15, "unenhanced_sommerfeld_coefficient_mJ_per_K2_per_mol_of_atoms": 0.36, "density_g_per_cm3": 7.03, "volume_Å3_per_atom": 19.19, "magnetic_order": "none", "dimensions_of_bonding": 3, "is_polar": true, "nearest_neighbours_Å": {"Ag–Ga": 2.48, "Y–Ga": 3.08}, "neighbours": {"Y": "12 Ga (4 at 3.08, 4 at 3.32 and 4 at 3.67 Å) and 4 Ag at 3.27 Å", "Ag": "5 Ga (1 at 2.48 and 4 at 2.59 Å) and 4 Y at 3.27 Å", "Ga1": "1 Ag at 2.48 Å, 4 Ga at 2.61 Å and 4 Y at 3.08 Å", "Ga2": "2 Ag at 2.59 Å, 6 Ga (2 at 2.61 and 4 at 2.92 Å) and 4 Y (2 at 3.32 and 2 at 3.67 Å)"}, "lowest_mixture_of_other_formulas": [{"formula": "Y3Ag3Ga8", "space_group": "Immm", "share_of_atoms": 0.847, "formation_energy_eV_per_atom": -0.507, "structure_is_from": "the Materials Project"}, {"formula": "YGa6", "space_group": "P4/nbm", "share_of_atoms": 0.129, "formation_energy_eV_per_atom": -0.345, "structure_is_from": "the Materials Project"}, {"formula": "Ag7Ga2", "space_group": "P-62m", "share_of_atoms": 0.024, "formation_energy_eV_per_atom": -0.014, "structure_is_by_analogy": true}], "energy_above_that_mixture_meV_per_atom": 37}, "structure": {"cell": {"a": 4.124, "c": 11.28}, "sites": [["Y", "2a", 0, 0, 0], ["Ag", "2a", 0, 0, 0.3694], ["Ga", "2a", 0, 0, 0.5891], ["Ga", "4b", 0, 0.5, 0.2308]], "relaxed_in": "r²SCAN", "before_relaxation": {"source": "a guess, made by putting other elements into a structure that a learned potential had relaxed, and scaling its cell", "space_group": "I4mm", "cell": {"a": 4.181, "c": 11.281}, "sites": [["Y", "2a", 0, 0, 0], ["Ag", "2a", 0, 0, 0.3706], ["Ga", "2a", 0, 0, 0.5892], ["Ga", "4b", 0, 0.5, 0.2383]]}}, "notes_on_the_results": {"notes": ["The crystal lies 42 meV per atom above another structure of this formula, one built by analogy with a form of SmAgGa₃, in space group I-4m2. That structure has a formation energy of −0.479 eV per atom and 18.9 Å³ per atom, and is listed with 5 atoms in its primitive cell. On its own mesh of k-points, that structure's gap is zero in r²SCAN.", "No lower state came from starting with parallel spins."]}, "run_times": {"relaxation_and_ground_state": ["The learned potential PET-MAD, first guess at the structure, which DFT may not use (5 atoms): 16 s on 4 vCPUs (AMD EPYC).", "r²SCAN single point, 5 runs (5 atoms): from 6 s (400 k-points, light settings) to 15 s (128 k-points, spin-polarised) on 4 vCPUs (Intel Xeon), summing to 48 s.", "r²SCAN relaxation (5 atoms, 400 k-points, 6 steps): 27 s on 4 vCPUs (Intel Xeon).", "r²SCAN single point with band energies (5 atoms, 512 k-points, bands at 187 k-points): 35 s on 4 vCPUs (Intel Xeon).", "Together these used 8.4 vCPU-minutes."]}}